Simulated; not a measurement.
{"formula": "BaO2", "space_group": "I4/mmm", "property": "effective masses", "method": {"name": "r²SCAN without spin–orbit coupling or phonons, as the bare bands' conductivity masses, averaged over each edge's carriers at 300 K", "program": "The DFT code and BoltzTraP2 26.3.1", "known_error": "In our tests against HSE06 with spin–orbit coupling, r²SCAN's mean masses were 8% off for the electrons of 12 semiconductors and 13% off for the holes of nine, which were mostly too light."}, "notes": ["A carrier's mass is the harmonic mean over directions.", "The distance to the next band is the least at one k-point, among the states within 0.1 eV of the edge.", "Coordinates of k are in the reciprocal axes of the conventional cell.", "The remaining notes are on the crystal's structure and ground state.", "The gap in r²SCAN is typically 20 to 30% too narrow, by our tests."], "caution": "The crystal's structure or ground state is in some doubt; see the notes after the results.", "structure": {"cell": {"a": 3.81, "c": 6.858}, "sites": [["Ba", "2a", 0, 0, 0], ["O", "4e", 0, 0, 0.3921]], "relaxed_in": "r²SCAN", "starting_structure": "a measured one from the Crystallography Open Database"}, "values": {"electron_mass_mₑ": 0.57, "electron_masses_by_direction_mₑ": {"in the ab plane": 0.44, "along c": 1.6}, "electron_density_of_states_mass_mₑ": 0.66, "effective_density_of_conduction_states_at_300_K_per_cm3": 1.4e+19, "conduction_bottom_at": "zone-boundary point k = (0, 0, 1)", "distance_to_the_next_conduction_band_eV": 1.69, "hole_mass_mₑ": 2.9, "hole_masses_by_direction_mₑ": {"in the ab plane": 5.8, "along c": 1.5}, "hole_density_of_states_mass_mₑ": 6.2, "effective_density_of_valence_states_at_300_K_per_cm3": 3.9e+20, "valence_top_at": "zone-boundary point k = (0, 0, 1)", "distance_to_the_next_valence_band_eV": 0.0}, "ground_state": {"method": "r²SCAN", "program": "dft", "energy_above_hull_meV_per_atom": 0, "magnetic_order": "none"}, "notes_on_the_results": {"notes": ["Two bands meet at the valence top.", "The remaining notes are on the crystal's structure and ground state.", "Learned potentials relaxed some other structures of this formula and put them higher, and DFT didn't calculate them, so one may still be lower."]}, "run_times": {"this_property": ["r²SCAN single point with band energies, 5 runs (3 atoms, 200 k-points): from 2 s (bands at 105 k-points) to 7 s (bands at 320 k-points) on 4 vCPUs (Intel Xeon), summing to 21 s.", "BoltzTraP2, band interpolation and Boltzmann transport (3 atoms, 3 bands, 610 irreducible k-points): 11 s on 4 vCPUs (Intel Xeon).", "Together these used 2.1 vCPU-minutes."]}}